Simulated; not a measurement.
{"material": "amorphous SiO₂/largely crystalline HfO₂ with an oxide layer of 75% Ce and 25% Ta", "family": "dipole layers between amorphous silica and largely crystalline hafnia", "design": {"dopant": "Ce", "codopant": "Ta", "share": 25}, "added_cations_1e14_per_cm2": {"Ce": 5.44, "Ta": 1.81}, "method": "Learned potentials made this structure. NEP89 quenched the two films, and PET-MAD relaxed them, and then, with every mass set to 25 u, melted the middle of the stack at 5000 K, held it at 3200 K for 4.5 ps, cooled it to 1400 K in 9 ps and then to 100 K, and relaxed it. r²SCAN at 500 eV (PAW, Γ point, dipole correction) then relaxed it for up to 12 steps, towards 0.12 eV/Å. Atoms tagged 0 stayed where the potentials put them, and those tagged 2 moved as one body. The undoped stacks' and crystalline oxides' values were calculated beforehand in the DFT code, with the same PAW files. A threshold shift is the vacuum step of a blank, which is the same stack with a layer of HfO₂, less this stack's.", "check_against_measurements": "This method missed its check: for six elements, differences between mean shifts were 0.32 V off, where 0.25 was allowed and predicting no change gives 0.44. That supports a large change's direction, and not its size. The other quantities are unchecked. No measured shift was compared for Ce.", "limits": "There is no silicon channel, gate metal or fixed charge, and the layer was put at the interface by hand. The potentials have no explicit long-range electrostatics. PET-MAD's energies favour large dipoles more than r²SCAN's do, so it probably exaggerates differences between layers. The slab's free faces can set its gap. The melt's height is fixed by an assumed volume for each oxide, which the added thickness mostly repeats.", "note": "This is one small glass. Its step scatters from glass to glass by 0.6 to 1.2 V, depending on the layer, so only the mean of many is a prediction. A state's shares are as the DFT code divides it among the atoms, and another division would give other shares.", "zero_of_the_shifts": "The blank only adds HfO₂ to HfO₂, which should shift nothing, yet its vacuum step lies 0.26 ± 0.05 V from that of the stack with no layer, for an unknown cause. So the zero of these shifts is unsure by about that much, and those from the blank were mostly more negative than the measured ones.", "threshold_shift_of_all_cells_V": {"mean": -0.373, "standard_error": 0.055, "cells": 120, "mean_from_the_stack_with_no_layer": -0.098}, "r2SCAN": {"vacuum_step_hafnia_less_silica_eV": -1.441, "slab_gap_eV": 1.763, "highest_filled_state_shares": {"O": 0.83, "Si": 0.01, "Hf": 0.01, "Ta": 0.0, "Ce": 0.15}, "lowest_empty_state_shares": {"O": 0.04, "Si": 0.0, "Hf": 0.0, "Ta": 0.0, "Ce": 0.95}, "threshold_shift_V": -0.562, "largest_force_left_eV_per_angstrom": 0.124, "dopants": {"Ce": {"effective_coordination_number": 5.12, "oxygen_bond_angstrom": 2.224, "share_of_its_oxygens_on_Si": 0.44, "share_of_its_oxygens_on_Hf": 0.28}, "Ta": {"effective_coordination_number": 4.31, "oxygen_bond_angstrom": 1.883, "share_of_its_oxygens_on_Si": 0.38, "share_of_its_oxygens_on_Hf": 0.12}}, "Si_O_Si_bridges": 40, "oxygens_on_one_Si": 16, "O_O_bonds": 0}, "structure_from_the_learned_potentials": {"cell_angstrom": [10.5, 10.5, 30.0], "elements": "O O Si O Si Si Si O O O O Si O O O O O O O Si O Si O Si O Si Si O O Si O Si O O O O O Si O O Si O Si Si O O Si O O O O Si Si O O O Si O Si O O O O O O O O Si O Si Si O Hf O O Hf O Hf O O Hf O Hf O O O O O Hf Hf O O Hf O O O O Hf O O Hf O O O O O O O Hf Hf O O O O Hf O Hf O Hf Hf O O Hf Hf Hf O O Hf O O Hf O Hf O O O O Hf O Hf O O O O O Ta Ce O O Ce Ta Ce Ce O O Ce O O O O O Ce O O O O O O O", "tags": "0111000110110110100101010110110110111100010001011111101100011000100111012211111112222121122112112121121111221221212222211222112122222111221121211111111111111111111111111", "positions_angstrom": [[1.367, 3.552, 9.087], [0.091, 5.126, 10.611], [6.831, 4.966, 9.641], [10.012, 2.9, 15.06], [2.68, 0.043, 7.292], [1.785, 3.06, 7.591], [7.221, 2.867, 5.976], [6.36, 10.258, 14.43], [8.814, 9.839, 11.051], [1.906, 1.447, 7.524], [6.099, 9.801, 11.397], [4.808, 8.963, 11.94], [5.672, 4.278, 8.679], [9.009, 5.764, 12.623], [5.186, 7.547, 12.598], [3.459, 10.0, 8.638], [1.629, 0.307, 13.972], [0.466, 3.497, 6.666], [2.461, 7.602, 8.618], [3.399, 0.893, 16.855], [6.526, 1.433, 5.575], [10.175, 7.84, 17.874], [8.234, 2.994, 7.328], [7.386, 10.322, 10.543], [9.153, 5.465, 6.598], [3.086, 3.94, 12.71], [8.376, 2.664, 11.216], [6.089, 9.77, 6.809], [8.279, 2.648, 12.868], [3.027, 10.064, 14.22], [8.081, 5.749, 8.917], [10.219, 9.096, 10.794], [0.028, 8.666, 14.329], [5.876, 3.805, 6.189], [0.606, 9.705, 11.984], [9.842, 7.543, 10.908], [6.024, 5.98, 10.631], [0.73, 3.653, 10.566], [10.291, 7.312, 7.911], [7.688, 7.738, 7.386], [4.943, 3.433, 7.5], [7.446, 1.426, 10.707], [8.811, 6.591, 7.719], [9.366, 3.856, 6.446], [3.839, 0.305, 6.144], [3.785, 8.541, 10.761], [5.399, 0.698, 6.541], [0.972, 4.669, 17.171], [6.289, 5.318, 13.208], [3.904, 5.211, 12.04], [1.078, 6.509, 12.618], [10.273, 6.235, 11.724], [5.314, 5.991, 12.101], [5.242, 8.067, 8.599], [7.578, 3.917, 10.616], [5.141, 4.666, 17.494], [3.756, 8.474, 9.17], [8.5, 3.417, 5.056], [6.584, 8.789, 7.976], [1.875, 3.477, 11.693], [1.003, 7.718, 16.991], [1.533, 9.385, 6.996], [3.312, 3.668, 7.289], [7.314, 9.8, 9.025], [6.731, 3.978, 19.338], [0.505, 9.265, 9.388], [5.182, 1.82, 7.731], [0.261, 10.043, 13.545], [10.338, 9.065, 19.027], [8.899, 1.988, 14.266], [1.046, 8.33, 8.174], [9.952, 2.627, 10.79], [8.492, 9.641, 23.409], [4.994, 0.577, 24.936], [4.969, 6.816, 20.979], [1.56, 0.13, 19.5], [1.442, 9.36, 21.176], [5.011, 5.308, 19.486], [8.756, 7.857, 17.184], [5.006, 9.343, 21.28], [10.263, 2.589, 20.854], [10.239, 5.509, 23.128], [1.487, 4.39, 23.413], [3.242, 0.253, 23.125], [3.24, 5.5, 23.118], [6.759, 6.468, 19.282], [10.242, 0.258, 23.117], [10.29, 4.116, 19.59], [1.494, 5.228, 19.51], [6.742, 6.976, 24.51], [1.49, 0.575, 24.938], [5.177, 2.943, 15.539], [5.051, 0.184, 19.57], [1.487, 3.017, 24.887], [2.684, 2.324, 16.831], [7.618, 1.879, 15.24], [4.986, 3.019, 24.891], [8.436, 5.254, 19.6], [3.239, 2.975, 22.931], [7.474, 7.509, 14.708], [6.756, 2.673, 20.87], [8.489, 5.829, 24.944], [2.867, 8.6, 14.83], [1.608, 4.128, 21.286], [3.262, 6.572, 19.052], [3.227, 1.257, 19.4], [10.24, 8.232, 22.93], [6.74, 8.23, 22.927], [6.739, 7.941, 20.764], [10.241, 6.979, 24.516], [4.991, 5.827, 24.932], [3.165, 4.052, 19.259], [10.242, 2.982, 22.93], [8.394, 4.116, 21.293], [3.242, 6.974, 24.506], [3.241, 8.226, 22.922], [10.242, 1.725, 24.511], [6.742, 0.258, 23.12], [6.742, 1.723, 24.515], [3.237, 2.72, 20.832], [8.493, 1.57, 20.998], [8.492, 0.576, 24.937], [1.491, 9.64, 23.409], [3.241, 1.724, 24.515], [10.231, 7.951, 20.849], [4.963, 4.12, 21.218], [8.49, 8.271, 24.883], [3.276, 7.898, 20.822], [4.99, 8.268, 24.88], [8.493, 3.017, 24.885], [4.99, 4.386, 23.412], [6.742, 5.505, 23.121], [8.491, 4.392, 23.415], [10.302, 1.157, 19.259], [1.496, 1.563, 21.08], [8.599, 9.357, 21.151], [1.493, 8.269, 24.882], [4.992, 9.64, 23.409], [5.028, 1.576, 21.075], [8.44, 0.154, 19.394], [1.493, 5.828, 24.939], [9.543, 0.577, 13.82], [6.736, 2.978, 22.934], [8.559, 6.811, 21.006], [8.668, 4.242, 17.708], [7.865, 5.852, 14.144], [3.343, 8.13, 17.216], [3.095, 6.304, 16.017], [2.489, 4.429, 14.145], [1.328, 6.946, 14.666], [9.861, 4.364, 16.267], [7.222, 9.185, 16.276], [6.631, 3.078, 17.042], [7.765, 4.524, 15.456], [4.149, 2.715, 12.889], [3.312, 4.21, 16.238], [4.877, 0.728, 17.531], [5.308, 8.353, 16.912], [8.261, 0.096, 17.387], [6.768, 1.404, 19.204], [4.024, 10.02, 12.912], [5.643, 1.5, 13.869], [10.18, 6.576, 18.988], [1.462, 6.789, 20.88], [3.374, 9.215, 19.329], [3.802, 0.541, 15.258], [2.272, 10.328, 17.37], [6.713, 9.335, 19.312], [9.852, 5.884, 15.172]]}, "structure_after_r2SCAN": {"cell_angstrom": [10.5, 10.5, 30.0], "elements": "O O Si O Si Si Si O O O O Si O O O O O O O Si O Si O Si O Si Si O O Si O Si O O O O O Si O O Si O Si Si O O Si O O O O Si Si O O O Si O Si O O O O O O O O Si O Si Si O Hf O O Hf O Hf O O Hf O Hf O O O O O Hf Hf O O Hf O O O O Hf O O Hf O O O O O O O Hf Hf O O O O Hf O Hf O Hf Hf O O Hf Hf Hf O O Hf O O Hf O Hf O O O O Hf O Hf O O O O O Ta Ce O O Ce Ta Ce Ce O O Ce O O O O O Ce O O O O O O O", "tags": "0111000110110110100101010110110110111100010001011111101100011000100111012211111112222121122112112121121111221221212222211222112122222111221121211111111111111111111111111", "positions_angstrom": [[1.367, 3.552, 9.087], [0.102, 4.741, 10.965], [6.935, 4.808, 9.626], [10.263, 2.772, 14.977], [2.68, 0.043, 7.292], [1.785, 3.06, 7.591], [7.221, 2.867, 5.976], [6.486, 10.009, 14.768], [8.79, 9.21, 11.036], [1.906, 1.447, 7.524], [6.194, 9.551, 11.461], [4.862, 8.758, 11.958], [5.672, 4.278, 8.679], [9.094, 5.999, 12.658], [5.149, 7.302, 12.566], [3.459, 10.0, 8.638], [1.799, 0.157, 13.954], [0.466, 3.497, 6.666], [2.461, 7.602, 8.618], [3.692, 0.634, 16.985], [6.526, 1.433, 5.575], [10.494, 7.609, 17.992], [8.234, 2.994, 7.328], [7.496, 10.038, 10.609], [9.153, 5.465, 6.598], [3.334, 3.525, 12.662], [8.573, 2.465, 11.174], [6.089, 9.77, 6.809], [8.573, 2.68, 12.814], [3.179, 9.929, 14.308], [8.081, 5.749, 8.917], [10.35, 8.87, 10.802], [0.215, 8.559, 14.322], [5.876, 3.805, 6.189], [0.655, 9.64, 11.948], [10.469, 7.28, 10.844], [6.212, 5.748, 10.733], [0.868, 3.381, 10.616], [10.291, 7.312, 7.911], [7.688, 7.738, 7.386], [4.943, 3.433, 7.5], [7.714, 1.098, 10.958], [8.811, 6.591, 7.719], [9.366, 3.856, 6.446], [3.839, 0.305, 6.144], [3.803, 8.511, 10.766], [5.399, 0.698, 6.541], [1.273, 4.472, 16.935], [6.43, 5.192, 13.316], [4.097, 4.858, 12.054], [1.285, 6.18, 12.828], [10.506, 6.052, 11.865], [5.438, 5.743, 12.156], [5.242, 8.067, 8.599], [7.728, 3.616, 10.414], [5.448, 4.471, 17.519], [3.756, 8.474, 9.17], [8.5, 3.417, 5.056], [6.584, 8.789, 7.976], [2.105, 3.118, 11.629], [1.299, 7.533, 17.068], [1.533, 9.385, 6.996], [3.312, 3.668, 7.289], [7.314, 9.8, 9.025], [7.09, 3.718, 19.365], [0.505, 9.265, 9.388], [5.182, 1.82, 7.731], [0.413, 9.931, 13.523], [10.676, 8.827, 19.133], [9.124, 1.915, 14.179], [1.046, 8.33, 8.174], [10.128, 2.29, 10.702], [8.876, 9.379, 23.489], [5.378, 0.314, 25.017], [5.331, 6.564, 21.021], [1.92, -0.104, 19.589], [1.811, 9.109, 21.265], [5.374, 5.064, 19.548], [9.067, 7.591, 17.326], [5.388, 9.074, 21.343], [10.623, 2.349, 20.919], [10.623, 5.247, 23.208], [1.871, 4.128, 23.493], [3.626, -0.009, 23.205], [3.624, 5.238, 23.199], [7.145, 6.202, 19.372], [10.626, -0.004, 23.197], [10.689, 3.854, 19.608], [1.877, 4.999, 19.693], [7.125, 6.714, 24.59], [1.873, 0.313, 25.018], [5.444, 2.698, 15.581], [5.397, -0.104, 19.682], [1.871, 2.755, 24.968], [3.202, 2.148, 17.127], [7.861, 1.755, 15.158], [5.37, 2.756, 24.972], [8.816, 4.993, 19.655], [3.623, 2.712, 23.011], [7.579, 7.369, 14.873], [7.099, 2.424, 20.931], [8.872, 5.566, 25.024], [3.044, 8.494, 14.986], [1.952, 3.868, 21.392], [3.563, 6.328, 19.137], [3.632, 1.002, 19.49], [10.624, 7.969, 23.011], [7.124, 7.968, 23.007], [7.126, 7.668, 20.834], [10.625, 6.717, 24.596], [5.374, 5.565, 25.013], [3.537, 3.829, 19.4], [10.626, 2.72, 23.01], [8.785, 3.856, 21.344], [3.625, 6.711, 24.586], [3.624, 7.964, 23.002], [10.626, 1.463, 24.591], [7.126, -0.005, 23.2], [7.125, 1.461, 24.595], [3.624, 2.458, 20.921], [8.84, 1.329, 21.067], [8.876, 0.313, 25.017], [1.874, 9.378, 23.489], [3.625, 1.461, 24.596], [10.598, 7.71, 20.949], [5.367, 3.87, 21.29], [8.874, 8.008, 24.963], [3.63, 7.646, 20.902], [5.374, 8.006, 24.961], [8.876, 2.755, 24.965], [5.374, 4.123, 23.492], [7.125, 5.242, 23.201], [8.875, 4.13, 23.495], [10.652, 0.909, 19.366], [1.872, 1.327, 21.142], [8.956, 9.1, 21.239], [1.877, 8.007, 24.962], [5.376, 9.377, 23.489], [5.389, 1.312, 21.194], [8.791, -0.076, 19.489], [1.877, 5.566, 25.019], [9.7, 0.482, 13.724], [7.12, 2.716, 23.014], [8.947, 6.546, 21.072], [9.009, 4.073, 17.719], [8.024, 5.784, 14.207], [3.662, 7.892, 17.288], [3.327, 6.116, 15.978], [2.794, 3.904, 14.146], [1.496, 6.855, 14.812], [10.107, 4.217, 16.198], [7.402, 8.943, 16.579], [6.948, 3.003, 17.008], [7.983, 4.375, 15.488], [4.423, 2.317, 12.768], [3.578, 3.987, 16.186], [5.138, 0.118, 17.561], [5.635, 7.786, 17.162], [8.6, -0.116, 17.486], [7.068, 1.118, 19.295], [4.192, 9.8, 13.022], [5.877, 1.197, 13.954], [10.592, 6.335, 19.085], [1.826, 6.533, 21.044], [3.694, 8.958, 19.413], [3.934, 0.438, 15.327], [2.496, 10.143, 17.489], [7.096, 9.048, 19.355], [10.005, 5.76, 15.141]]}, "run_times": ["melt and quench of 2 cells with the learned potential PET-MAD, 64 runs (169 atoms): 2,068 to 5,326 s each on 4 vCPUs (AMD EPYC, Intel Xeon).", "r²SCAN relaxation, 127 runs (169 atoms): 461 to 5,617 s each on 16 vCPUs (AMD EPYC, Intel Xeon).", "HSE06 single point, 4 runs (169 atoms): 771 to 1,297 s each on 16 vCPUs (AMD EPYC, Intel Xeon)."]}